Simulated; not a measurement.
{"formula": "V3Pd2Pt3", "space_group": "Immm", "property": "Bader charges", "method": {"name": "r²SCAN, with Bader's analysis of the density", "program": "our DFT code", "known_error": "In our tests on over 100 crystals, our DFT code's and VASP's mean charges of an element differed by 0.01 e in the median, and by about 0.3 e at most, in perchlorates, where our DFT code's match a calculation with all the electrons."}, "notes": ["Sites are numbered by element in the order of the structure's list, and are given only where an element's atoms differ by 0.05 e or more.", "A Bader charge is not an oxidation state: in a salt it's usually smaller, and in an alloy it also counts how the atoms share the space.", "Our own script averages the atoms' charges, and gives any maximum of the density on a bond between two like atoms of a non-metal or metalloid to those atoms.", "Electrons between the atoms, as in an electride, count as an atom's unless the density has a maximum there.", "The values leave out spin–orbit coupling.", "The remaining notes are on the crystal's structure and ground state.", "r²SCAN can give a metal moments that are too large, or that the real one lacks, and can choose the wrong order.", "r²SCAN's large moments on V made several metals' volumes over 5% too large in our tests."], "caution": "The crystal's structure or ground state is in some doubt; see the notes after the results.", "structure": {"cell": {"a": 3.792, "b": 3.898, "c": 15.797}, "sites": [["V", "2a", 0, 0, 0], ["V", "4j", 0.5, 0, 0.3717], ["Pd", "4i", 0, 0, 0.2527], ["Pt", "2c", 0.5, 0.5, 0], ["Pt", "4j", 0.5, 0, 0.1202]], "relaxed_in": "r²SCAN", "starting_structure": "a calculated one from the Alexandria database"}, "values": {"mean_charges_e": {"V": 1.23, "Pd": -0.36, "Pt": -0.99}, "charges_of_unlike_sites_e": {"V1": 1.18, "V2": 1.25, "Pt1": -1.06, "Pt2": -0.95}, "mean_basin_volumes_Å3": {"V": 9.8, "Pd": 15.5, "Pt": 18.8}}, "ground_state": {"method": "r²SCAN", "program": "our DFT code", "energy_above_hull_meV_per_atom": 57, "magnetic_order": "antiferromagnetic"}, "notes_on_the_results": {"notes": ["The remaining notes are on the crystal's structure and ground state.", "In its magnetic order, a distortion strains the crystal by up to 0.3% and shifts atoms by up to 0.03 Å, which is averaged out in the structure that is given."]}, "run_times": {"this_property": ["Our DFT code, r²SCAN single point with Bader charges (16 atoms, 400 k-points, spin-polarised): 1.7 min on 16 vCPUs (AMD EPYC)."]}}